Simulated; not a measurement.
{"formula": "AgCuZnSnTe4", "space_group": "I-4", "property": "Seebeck coefficient against doping and temperature", "of": {"carriers": "electrons"}, "method": {"name": "Boltzmann equation at a constant relaxation time, on HSE06's bands with spin–orbit coupling, as our own script fitted them to its levels and r²SCAN's", "program": "The DFT code and BoltzTraP2 26.3.1", "known_error": "In our tests on five undoped semimetals at 300 K, it had the wrong sign in two, and missed the measured coefficients by 8 to 79 μV/K, while it gave another, Fe₂VAl, a false gap of about 1 eV. In later tests with the DFT code on ScAs and WSi₂, whose bands overlap by over 1 eV, it had the right signs, and missed their small coefficients by up to 7 μV/K. Our only test on a doped crystal whose bands overlap by over 0.1 eV in r²SCAN was Cu₃SbSe₄, which is really a semiconductor, and there it missed measured coefficients by up to 370 μV/K."}, "notes": ["BoltzTraP2 interpolated the bands from 253 k-points that symmetry leaves distinct, and misses further points near the edges by about 1 meV.", "The undoped values hang on the gap, and the coefficient above all on the assumption that electrons and holes have the same relaxation time. At 300 K they hold only for a perfect crystal, since a real one's defects can outnumber so few carriers.", "Each mass is that of one parabolic band with as many electrons and the same conductivity or Seebeck coefficient. Those are of the electrons alone, and count the undoped crystal's own among them.", "The values without an axis are for grains of all orientations side by side.", "While one sign of carrier conducts, the coefficient depends on how the relaxation time changes with energy, and not on its length. The second set of values has scattering in proportion to the density of states, which in doped crystals missed measurements by more, nearly always falling short, and sometimes had the wrong sign.", "The highest power factor is sought among the dopings of 10¹⁷ to 10²¹ per cm³ that give the coefficient the carriers' own sign, and leave the Fermi level within 0.5 eV of the gap.", "Doping only moves the Fermi level in the static crystal's bands, which is crude at 10²¹ per cm³. Phonon drag and polarons are left out, and whether the crystal can be so doped or so heated isn't calculated.", "The remaining notes are on the crystal's structure and ground state.", "r²SCAN+rVV10 puts Cu's and Ag's filled d levels too high, so such a compound's gap is typically 0.6 to 1.1 eV too narrow, and can close."], "caution": "Some of these results are doubtful; see the notes after them.", "structure": {"cell": {"a": 6.198, "c": 12.423}, "sites": [["Ag", "2a", 0, 0, 0], ["Cu", "2b", 0, 0, 0.5], ["Zn", "2c", 0, 0.5, 0.25], ["Sn", "2d", 0, 0.5, 0.75], ["Te", "8g", 0.2263, 0.2468, 0.3807]], "relaxed_in": "r²SCAN+rVV10", "starting_structure": "a calculated one from the Open Quantum Materials Database"}, "values": {"net_doping_per_cm3": [1e+18, 1e+19, 1e+20, 1e+21], "seebeck_coefficient_microvolt_per_K": {"300 K": [-342, -172, -59, null], "600 K": [-204, -255, -112, null], "900 K": [-93, -189, -156, null]}, "seebeck_coefficient_with_scattering_by_density_of_states_microvolt_per_K": {"300 K": [-181, -74, -21, null], "600 K": [-206, -154, -46, null], "900 K": [-132, -153, -73, null]}, "seebeck_coefficient_by_axis_microvolt_per_K": {"a": {"300 K": [-344, -174, -61, null], "600 K": [-221, -260, -117, null], "900 K": [-118, -207, -164, null]}, "c": {"300 K": [-336, -166, -52, null], "600 K": [-161, -240, -95, null], "900 K": [-26, -138, -126, null]}}, "conductivity_over_relaxation_time_1e18_per_ohm_m_s": {"300 K": [0.16, 1.4, 11, null], "600 K": [0.34, 1.3, 9.9, null], "900 K": [1.3, 1.7, 8.9, null]}, "conductivity_over_relaxation_time_by_axis_1e18_per_ohm_m_s": {"a": {"300 K": [0.17, 1.5, 12, null], "600 K": [0.37, 1.4, 11, null], "900 K": [1.4, 1.9, 10, null]}, "c": {"300 K": [0.14, 1.2, 8.2, null], "600 K": [0.29, 1.0, 7.3, null], "900 K": [1.1, 1.3, 6.1, null]}}, "undoped_seebeck_coefficient_microvolt_per_K": {"300 K": -252, "600 K": -122, "900 K": -77}, "undoped_seebeck_coefficient_with_scattering_by_density_of_states_microvolt_per_K": {"300 K": -377, "600 K": -188, "900 K": -127}, "undoped_seebeck_coefficient_by_axis_microvolt_per_K": {"a": {"300 K": -267, "600 K": -143, "900 K": -103}, "c": {"300 K": -216, "600 K": -70, "900 K": -10}}, "undoped_conductivity_over_relaxation_time_1e18_per_ohm_m_s": {"300 K": 0.0081, "600 K": 0.3, "900 K": 1.3}, "undoped_conductivity_over_relaxation_time_by_axis_1e18_per_ohm_m_s": {"a": {"300 K": 0.0085, "600 K": 0.32, "900 K": 1.4}, "c": {"300 K": 0.0072, "600 K": 0.26, "900 K": 1.1}}, "undoped_carriers_of_each_sign_per_cm3": {"300 K": 3.5e+16, "600 K": 1.6e+18, "900 K": 8e+18}, "fermi_level_above_the_conduction_band_bottom_eV": {"300 K": [-0.02, 0.05, 0.2, null], "600 K": [-0.08, 0.0, 0.18, null], "900 K": [-0.09, -0.04, 0.15, null]}, "conductivity_mass_in_electron_masses": {"300 K": [0.18, 0.2, 0.26, null], "600 K": [0.23, 0.23, 0.28, null], "900 K": [0.27, 0.28, 0.32, null]}, "seebeck_mass_in_electron_masses": {"300 K": [0.31, 0.35, 0.43, null], "600 K": [0.38, 0.39, 0.44, null], "900 K": [0.43, 0.43, 0.47, null]}, "highest_power_factor_over_relaxation_time_1e10_W_per_m_K2_s": {"300 K": 4.4, "600 K": 13, "900 K": 22}, "doping_at_that_power_factor_per_cm3": {"300 K": 2e+19, "600 K": 7e+19, "900 K": 1e+20}, "seebeck_coefficient_at_that_power_factor_microvolt_per_K": {"300 K": -125, "600 K": -132, "900 K": -134}, "gap_of_these_bands_eV": 0.24}, "ground_state": {"method": "r²SCAN+rVV10", "program": "dft", "energy_above_hull_meV_per_atom": 26, "magnetic_order": "none"}, "notes_on_the_results": {"notes": ["The bands are r²SCAN's, corrected by a fit to HSE06's own levels at 47 k-points. Near the edges the fit misses a point that is left out of it by about 17 meV, on average.", "The bands have a gap of 0.24 eV, against an overlap of 0.15 eV in r²SCAN with spin–orbit coupling. HSE06 was made self-consistent on a thin k-mesh, which can widen a narrow gap by about 0.05 eV.", "Within 0.3 eV of their bottom, the conduction bands have minima at Γ (one valley) and at the zone-boundary point k = (0.5, 0.5, 0) (2 valleys, 0.03 eV higher). Here k is in the reciprocal axes of the conventional cell. Valleys with a barrier of under 15 meV between them count as one.", "If the real crystal has a gap, even HSE06 may leave it too narrow or closed, since the structure was relaxed without one, which can move the bonds that set it.", "The undoped crystal's own electrons and holes change the coefficient by 10 μV/K or more up to 10¹⁹ per cm³ at 600 K and up to 10¹⁹ at 900 K, and the second set's often at heavier doping and lower temperature too. Those values hang on the gap, and on giving electrons and holes the same relaxation time.", "A null Seebeck coefficient at one doping is where the Fermi level would lie over 0.5 eV beyond the gap, which wasn't calculated."]}, "run_times": {"this_property": ["r²SCAN single point, 2 runs (8 atoms): 9 s (36 k-points) and 49 s (432 k-points) on 4 vCPUs (Intel Xeon).", "r²SCAN single point with band energies, 2 runs (8 atoms, 200 k-points): 33 s (bands at 18 k-points) and 54 s (bands at 143 k-points) on 4 vCPUs (Intel Xeon).", "r²SCAN single point with band energies (8 atoms, 200 k-points, bands at 476 k-points): 4 s on one H100 GPU.", "r²SCAN+SOC single point with band energies, 10 runs (8 atoms, 245 k-points): from 29 s (bands at 5 k-points) to 73 s (bands at 98 k-points) on 16 vCPUs (AMD EPYC), summing to 9.2 min.", "Gaussian-process model of a hybrid's correction to the bands, 4 runs: 1 to 3 s each on 4 vCPUs, summing to 8 s.", "HSE06+SOC single point with band energies, 3 runs (8 atoms, 16 k-points, light settings): from 3.6 min to 4.2 min (both of those: bands at 12 k-points) on 16 vCPUs (AMD EPYC), summing to 12 min.", "BoltzTraP2, band interpolation and Boltzmann transport (8 atoms, 8 bands, 253 irreducible k-points): 7 s on 4 vCPUs (Intel Xeon).", "BoltzTraP2, band interpolation and search for valleys (8 atoms, 8 bands, 253 irreducible k-points): 6 s on 4 vCPUs (Intel Xeon).", "Together these used 5.8 vCPU-hours and 4 s of an H100."]}}